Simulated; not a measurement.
{"formula": "MgZr2Ir2", "space_group": "Immm", "property": "electric field gradients and quadrupole couplings", "method": {"name": "r²SCAN", "program": "dft", "known_error": "These runs use's own PAW data, which differ from the ground state's."}, "notes": ["The gradients are for atoms at rest. Vzz is the tensor's principal value of largest size. A coupling is the size of eQVzz/h, for the isotope's tabulated quadrupole moment Q (Stone, IAEA, INDC(NDS)-0833, 2021).", "Spin–orbit coupling is left out, which can move the gradients at and beside Ir. In our tests it moved some heavy elements' by next to nothing, and Bi's in Bi₂Se₃ by over half."], "caution": "Some of these results are doubtful; see the notes after them.", "structure": {"cell": {"a": 4.343, "b": 5.677, "c": 7.526}, "sites": [["Mg", "2a", 0, 0, 0], ["Zr", "4j", 0.5, 0, 0.3001], ["Ir", "4h", 0, 0.2338, 0.5]], "relaxed_in": "r²SCAN", "starting_structure": "a calculated one from the Alexandria database"}, "values": {"sites": {"Mg": {"Vzz_1e21_V_per_m2": 3.71, "asymmetry": 0.64, "isotope": "25Mg", "quadrupole_coupling_size_MHz": 17.8, "highest_NQR_line_MHz": 5.01}, "Zr": {"Vzz_1e21_V_per_m2": -2.39, "asymmetry": 0.83, "isotope": "91Zr", "quadrupole_coupling_size_MHz": 10.2, "highest_NQR_line_MHz": 2.76}, "Ir": {"Vzz_1e21_V_per_m2": 25.8, "asymmetry": 0.94, "Vzz_axis": "along c", "isotope": "191Ir", "quadrupole_coupling_size_MHz": 509, "highest_NQR_line_MHz": 290}}}, "ground_state": {"method": "r²SCAN", "program": "dft", "energy_above_hull_meV_per_atom": 50, "magnetic_order": "none"}, "notes_on_the_results": {"notes": ["By Löwdin's projections in the DFT code, Ir's d orbitals hold 8.15 electrons, and dxy + dx²−y² − (dxz + dyz)/2 − dz² is +0.01, with z along the axis of Vzz. These counts move charge from anions to cations, so they compare only between sites with like neighbours, and to about 0.03 electron. A positive imbalance makes Vzz more positive, but uneven p orbitals, which aren't counted, often outweigh it.", "The gradient at Ir is less sure than the known error says.", "At Mg and Zr, a coarser mesh of k-points may change the gradient by up to a quarter, or by 0.04 × 10²¹ V/m² where it is small.", "Where the asymmetry is near 1, Vzz's sign and axis say little."]}, "run_times": {"this_property": ["r²SCAN single point with electric field gradients (5 atoms, 4,800 k-points): 2.0 min on 4 vCPUs (Intel Xeon).", "r²SCAN single point with electric field gradients on a coarser k-mesh as a check (5 atoms, 2,025 k-points): 22 s on 4 vCPUs (Intel Xeon).", "r²SCAN single point (5 atoms, 1,152 k-points): 38 s on 4 vCPUs (Intel Xeon).", "Together these used 12 vCPU-minutes."]}}